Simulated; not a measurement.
{"fragment": "MoCl", "formula": "MoCl", "face": "tetragonal MoSi₂(112)", "about": "Part of a network of reactions for the thermal atomic layer deposition of MoSi2 on itself. The slab was cut from the crystal at rev-vdW-DF2's lattice (a = 3.215, c = 7.867 Å), and is 8.3 Å thick, with its lowest 57% of atoms held and Si outermost. In rev-vdW-DF2 it had the lowest surface energy of 19 endings of 9 low-index faces that aren't polar, each in its smallest cell, at chemical potentials midway between those of the film's equilibria with its two neighbouring solids. In rev-vdW-DF2's tests of this slab with Cl, CO and an adatom, a finer k-mesh than the energies' moved an energy of adsorption by up to 0.02 eV (1.8%), a wider cell (where the site was the same) by 0.03 eV (2.3%), and more held layers by 0.09 eV (7.4%), where the percentages are of those energies' mean size. Its outer atoms shift off their symmetric places, in patterns that lie within 0.02 eV a cell of one another. The film is taken to be this form of the crystal, though it may grow in another, or be amorphous.", "method": "Plane-wave PAW DFT. rev-vdW-DF2 made the structures and vibrations, from starts that learned potentials proposed, and r²SCAN+rVV10, optB88-vdW and RPBE are single points on those structures. optB88-vdW is close kin to rev-vdW-DF2, so their agreement shows little, and RPBE has no dispersion, so it binds large fragments too weakly. A star marks what is adsorbed. Each fragment is alone in its cell on a clean face, where a film that grows is crowded and rough. Energies are electronic, with no zero-point energy unless they say so. The slab is Mo24Si60, with its lowest 48 atoms held, in a cell of 1.24 nm² by 25 Å, with a dipole correction. Its k-mesh is 2×2 shifted for structures and 3×3 for energies, which are extrapolated from a Gaussian smearing of 0.2 eV. Each energy had a search for lower electronic states. rev-vdW-DF2's also tested for a magnet, and the other methods have spin only where it found one. Free molecules and solids were relaxed in rev-vdW-DF2 too, in cells and meshes of their own, and each method has one cutoff for them and the slab. Atoms count as bonded within 1.22 times the sum of their covalent radii plus 0.1 Å, and hollows of different stacking aren't told apart. Wavenumbers are with the slab held still, so by the reduced mass the stretch of a bond to one of its atoms is too low, by up to about half where that atom is much the lighter.", "search": "The learned potential PET-MAD relaxed 40 starts, which were made by docking it at random sites. It then tried 16 changes to the lowest. Another learned potential relaxed 48 more starts. DFT relaxed 3 of the proposed structures.", "known_errors": ["Against 9 binding energies of H, O and small molecules on Ru, Rh and Ir, derived from measurements, the mean absolute error was 0.33 eV (29% of the mean size) in rev-vdW-DF2, 0.49 (43%) in r²SCAN+rVV10, 0.33 (29%) in optB88-vdW and 0.29 (25%) in RPBE. In rev-vdW-DF2, all of them were too strong. RPBE's error is mostly that of NH₃ and two alkanes, which it binds too weakly or not at all. In rev-vdW-DF2, 7 differences between them of over 0.2 eV (0.61 on average) were 25% off, and 100% had the right sign. So rev-vdW-DF2 missed our pass mark (0.2 eV and 25%, with differences under 50% off and 85% right in sign). Trends between faces are barely tested. No measured case had a halogen, a precursor or a large ligand, or was on Mo or a compound.", "In all 26 whole reactions that were checked against tabulated enthalpies (of metal halides, carbonyls and RuO₄), all four methods put the way from the gaseous precursor to the film too far uphill, by a mean 1.6 to 1.9 eV a molecule (47% to 57% of the mean size). Their spread doesn't show this error, and how it's shared among the steps is unknown.", "A random 75 early fragments were searched again, about three times as hard and from another seed. In rev-vdW-DF2 that found a state over 0.1 eV lower (3% of a mean formation energy) in 6 of them, by at most 0.8 eV. The larger ones among them had had about 50 to 65 starts on PET-MAD, where later ones have 112."], "formation_energy_eV": {"reaction": "Mo(solid) + HCl(g) → MoCl* + 0.5 H2(g)", "rev-vdW-DF2": -1.42, "r²SCAN+rVV10": -1.59, "optB88-vdW": -1.48, "RPBE": -1.39, "range": "0.20 eV, 14% of their mean size (0.17 eV without RPBE)", "signs": "agree"}, "in_rev-vdW-DF2": {"bonded": "Mo to 2 Mo and 5 Si", "bonds_to_the_slab_Å": {"Mo1–Si(s)": [2.49, 2.51, 2.52, 2.58, 2.59], "Mo1–Mo(s)": [3.23, 3.24]}, "own_bonds_Å": {"Mo1–Cl2": 2.28}, "bader_charge_e": -0.02, "bader_charges_e": {"Mo1": 0.5, "Cl2": -0.52}, "work_function_eV": {"clean": 4.58, "with_it": 4.95}, "d_band_centre_of_the_bonded_atoms_when_clean_eV": -0.28, "largest_move_of_a_slab_atom_Å": 0.3, "wavenumbers_cm-1": "43 50 164 174 197 379", "structure_Å": "Mo1 0.00 0.00 0.81; Cl2 -0.11 -0.11 3.08; Si(s) 0.02 0.03 -1.78; Mo(s) 2.46 -0.75 -1.15; Mo(s) -0.76 2.46 -1.15; Si(s) 1.59 1.57 -0.28; Si(s) -1.58 -1.57 -0.48; Si(s) 0.82 -2.26 0.06; Si(s) -2.25 0.82 0.05"}, "run_times": ["a search for a fragment's poses with the learned potential PET-MAD (86 atoms): 152 s on 16 vCPUs (AMD EPYC).", "relaxations with a learned potential, and not DFT (86 atoms): 7 s on one shared H100.", "rev-vdW-DF2 relaxation of a slab, 4 runs (84 to 86 atoms): 23 to 169 s each on 16 vCPUs (AMD EPYC).", "rev-vdW-DF2 single point on a slab, with a search for lower electronic states, 3 runs (84 to 86 atoms): 16 to 217 s each on 16 vCPUs (AMD EPYC).", "r²SCAN+rVV10 single point on a slab, with a search for lower electronic states, 2 runs (84 to 86 atoms): 92 to 140 s each on 16 vCPUs (AMD EPYC).", "optB88-vdW single point on a slab, with a search for lower electronic states, 2 runs (84 to 86 atoms): 29 to 56 s each on 16 vCPUs (AMD EPYC).", "RPBE single point on a slab, with a search for lower electronic states, 2 runs (84 to 86 atoms): 29 to 41 s each on 16 vCPUs (AMD EPYC).", "rev-vdW-DF2 force constants of an adsorbate by finite differences in the DFT code (86 atoms): 146 s on 16 vCPUs (AMD EPYC)."]}